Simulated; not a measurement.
{"material": "monolayer SnS₂ on V(100)", "family": "contacts to monolayer semiconductors", "design": {"channel": "SnS2", "contact": "V", "face": "(100)"}, "system": "monolayer SnS₂ on V(100)", "channel": "SnS₂", "contact": "V", "contact_structure": "bcc", "contact_face": "(100)", "method": "One unstrained sheet on a slab of the contact, relaxed in r²SCAN+rVV10 by our DFT code, with 0.1 eV of Gaussian smearing, from a structure that the learned potential PET-MAD had chosen and relaxed. The free sheet's HSE06 band edges, with spin–orbit shifts from r²SCAN in VASP, are placed by the electrostatic potential at the sheet's innermost atoms. The values are the cells' weighted mean.", "check_against_measurements": {"summary": "Against published spectra of 18 monolayers on clean conductors (such as those of Bruix et al.), hole barriers were 0.20 eV off (root mean square, and 0.64 at worst), and the change from one channel to another 0.13 eV off, while three monolayer transistors' electron barriers (Xing et al. and Liu et al.) were 0.16 to 0.63 eV under the calculated ones. The change from one contact to another is much less sure: in those spectra it was 0.23 eV off, no better than predicting no change (0.20), and in devices, mostly of thicker flakes that were calculated as one sheet, it was 0.34 eV off against 0.42, a gain that rests on one laboratory's series, with only 5 of 14 large calculated changes measured at half their size or more. One more measured contact gave no result, as its relaxation didn't settle. A later comparison, with one spectrum each of MoSSe, WSSe, PtTe₂, phosphorene, arsenene and PbI₂ (such as that of Sakano et al.), was worse: their hole barriers were 0.38 eV off (0.73 for phosphorene), and a change of channel 0.41 eV, against 0.73 for predicting none. Beyond those, only the dichalcogenides of Mo and W, PtSe₂, InSe and GaSe were compared. The other properties, the metallic compounds and most of the other contacts weren't.", "properties": {"electron barrier": {"bar": "missed, with an error of 0.23 eV in a change of contact in spectra, against 0.20 for predicting no change, though it met the bar in devices and, over all the spectra, for a change of channel", "least_change_taken_as_resolved": "0.45 eV"}, "hole barrier": {"bar": "missed, with an error of 0.23 eV in a change of contact in spectra, against 0.20 for predicting no change, though it met the bar in devices and, over all the spectra, for a change of channel", "least_change_taken_as_resolved": "0.45 eV"}}, "failed": {"a barrier's change between two contacts, against spectra": "an error in a change of 0.23 eV, against a bar of 0.40 and 0.20 for predicting no change, though it beat that against devices"}}, "limits": "This is an ideal, clean and static contact to an undoped sheet, unlike a metal that is evaporated straight onto one. The free sheet's edges are moved rigidly, which leaves out the contact's screening of the gap and the mixing of their states. Barriers read from transistors can be far lower. Only pure Fe, Co and Ni have spin, and no charge density wave is looked for, though a contact's free top layer can relax into one. The sheet can shift one thin slab's work function by up to about 0.3 eV.", "caution": "Some of these results are doubtful; see the notes after them.", "definitions": "The electron barrier is the sheet's conduction edge less the Fermi level, and the hole barrier the Fermi level less its valence edge. The spacing is between the two facing planes of atoms. The work of separation parts the two without letting either relax.", "free_sheet": {"structure": "1T", "lattice_A": [3.655, 3.655], "ionisation_energy_eV": 7.399, "electron_affinity_eV": 4.935}, "values": {"electron_barrier_eV": 0.772, "hole_barrier_eV": 1.691, "work_function_of_slab_underside_eV": 3.879, "vacuum_level_change_on_adding_sheet_eV": 1.878, "rigid_work_of_separation_J_per_m2": 9.125, "spacing_between_outer_planes_A": 1.12}, "cells": [{"contact_thickness": "6 planes", "contact_strains": [0.0032, -0.0071], "area_A2": 185.13, "weight": 0.5, "values": {"electron_barrier_eV": 0.705, "hole_barrier_eV": 1.759, "work_function_of_slab_underside_eV": 3.881, "vacuum_level_change_on_adding_sheet_eV": 1.804, "rigid_work_of_separation_J_per_m2": 9.095, "spacing_between_outer_planes_A": 1.102}, "largest_force_eV_per_A": 0.022, "structure_from_learned_potential": {"cell_A": [[-10.966, 6.331, 0.0], [-12.793, -9.496, 0.0], [0.0, 0.0, 27.95]], "symbols": ["Sn", "S", "S", "Sn", "S", "S", "Sn", "S", "S", "Sn", "S", "S", "Sn", "S", "S", "Sn", "S", "S", "Sn", "S", "S", "Sn", "S", "S", "Sn", "S", "S", "Sn", "S", "S", "Sn", "S", "S", "Sn", "S", "S", "Sn", "S", "S", "Sn", "S", "S", "Sn", "S", "S", "Sn", "S", "S", "V", "V", "V", "V", "V", "V", "V", "V", "V", "V", "V", "V", "V", "V", "V", "V", "V", "V", "V", "V", "V", "V", "V", "V", "V", "V", "V", "V", "V", "V", "V", "V", "V", "V", "V", "V", "V", "V", "V", "V", "V", "V", "V", "V", "V", "V", "V", "V", "V", "V", "V", "V", "V", "V", "V", "V", "V", "V", "V", "V", "V", "V", "V", "V", "V", "V", "V", "V", "V", "V", "V", "V", "V", "V", "V", "V", "V", "V", "V", "V", "V", "V", "V", "V", "V", "V", "V", "V", "V", "V", "V", "V", "V", "V", "V", "V", "V", "V", "V", "V", "V", "V", "V", "V", "V", "V", "V", "V", "V", "V", "V", "V", "V", "V", "V", "V", "V", "V", "V", "V", "V", "V", "V", "V", "V", "V"], "positions_A": [[-32.733, -2.171, 19.125], [-32.76, -0.264, 20.906], [-32.076, -0.834, 15.404], [-27.244, -5.478, 19.335], [-27.284, -3.402, 20.846], [-24.895, -5.013, 15.421], [-29.003, -2.275, 19.305], [-29.093, -0.251, 20.892], [-25.598, -2.103, 15.416], [-30.937, 0.839, 19.487], [-30.93, 2.949, 20.95], [-29.252, 0.105, 15.404], [-23.582, -5.494, 19.448], [-23.615, -3.397, 20.934], [-21.823, -4.183, 15.428], [-25.412, -2.366, 19.426], [-25.428, -0.222, 20.838], [-22.714, -1.232, 15.402], [-27.288, 0.819, 19.409], [-27.251, 2.934, 20.866], [-26.271, 0.814, 15.411], [-21.786, -2.377, 19.45], [-21.767, -0.194, 20.803], [-19.705, -0.627, 15.388], [-23.616, 0.793, 19.33], [-23.584, 2.966, 20.68], [-20.741, 2.314, 15.399], [-25.492, 3.953, 19.29], [-25.429, 6.098, 20.694], [-24.159, 4.328, 15.4], [-18.151, -2.384, 19.432], [-18.139, -0.2, 20.783], [-16.291, -2.613, 15.405], [-19.96, 0.698, 19.205], [-19.964, 2.972, 20.392], [-17.644, 3.024, 15.397], [-21.874, 3.957, 18.987], [-21.77, 6.079, 20.435], [-19.955, 5.465, 16.315], [-16.324, 0.807, 19.274], [-16.338, 2.942, 20.691], [-14.255, 0.977, 15.398], [-18.032, 3.972, 19.024], [-18.165, 6.073, 20.499], [-15.754, 6.507, 15.395], [-12.717, 0.894, 19.176], [-12.667, 2.896, 20.795], [-11.248, 1.564, 15.43], [-7.838, -5.063, 14.392], [-10.67, -5.851, 14.346], [-13.565, -6.599, 14.368], [0.014, 0.004, 14.459], [-2.893, -0.762, 14.379], [-5.758, -1.535, 14.258], [-8.594, -2.175, 14.558], [-11.469, -2.986, 14.277], [-14.359, -3.718, 14.366], [-17.217, -4.488, 14.371], [-3.668, 2.12, 14.459], [-6.525, 1.346, 14.354], [-9.393, 0.467, 14.562], [-12.31, -0.142, 14.346], [-15.146, -0.89, 14.368], [-18.004, -1.636, 14.281], [-20.868, -2.378, 14.363], [-7.306, 4.223, 14.355], [-10.176, 3.431, 14.473], [-13.063, 2.693, 14.361], [-15.954, 1.974, 14.279], [-19.838, -0.586, 12.863], [-11.743, -7.682, 12.888], [-1.828, 1.055, 12.914], [-12.008, 4.519, 12.907], [-3.922, -2.566, 12.904], [-6.804, -3.315, 12.85], [-9.647, -4.052, 12.876], [-12.521, -4.806, 12.913], [-15.4, -5.568, 12.894], [-18.273, -6.33, 12.891], [-4.697, 0.305, 12.868], [-7.583, -0.462, 12.902], [-10.429, -1.204, 12.904], [-13.315, -1.952, 12.86], [-16.179, -2.705, 12.866], [-19.053, -3.458, 12.912], [-9.136, 5.274, 12.904], [-8.355, 2.395, 12.907], [-11.221, 1.65, 12.911], [-14.102, 0.904, 12.865], [-16.973, 0.161, 12.916], [-20.887, -2.412, 11.435], [-12.793, -9.496, 11.435], [-2.872, -0.754, 11.435], [-13.054, 2.713, 11.435], [-15.926, 1.96, 11.435], [-7.833, -5.125, 11.435], [-10.704, -5.879, 11.435], [-13.576, -6.632, 11.435], [-16.448, -7.386, 11.435], [-6.527, 1.357, 11.435], [-5.744, -1.507, 11.435], [-8.616, -2.261, 11.435], [-11.488, -3.015, 11.435], [-14.36, -3.768, 11.435], [-17.232, -4.522, 11.435], [-20.104, -5.276, 11.435], [-10.182, 3.467, 11.435], [-9.399, 0.603, 11.435], [-12.271, -0.151, 11.435], [-15.143, -0.904, 11.435], [-18.015, -1.658, 11.435], [-21.931, -4.221, 9.853], [-12.01, 4.522, 9.853], [-3.916, -2.562, 9.853], [-14.099, 0.904, 9.853], [-16.971, 0.151, 9.853], [-19.842, -0.603, 9.853], [-11.749, -7.688, 9.853], [-14.621, -8.441, 9.853], [-4.7, 0.302, 9.853], [-7.572, -0.452, 9.853], [-6.788, -3.316, 9.853], [-9.66, -4.07, 9.853], [-12.532, -4.824, 9.853], [-15.404, -5.577, 9.853], [-18.276, -6.331, 9.853], [-8.355, 2.412, 9.853], [-11.227, 1.658, 9.853], [-10.443, -1.206, 9.853], [-13.315, -1.96, 9.853], [-16.187, -2.713, 9.853], [-19.059, -3.467, 9.853], [-10.182, 3.467, 8.35], [-13.054, 2.713, 8.35], [-15.926, 1.96, 8.35], [-15.143, -0.904, 8.35], [-18.015, -1.658, 8.35], [-20.887, -2.412, 8.35], [-12.793, -9.496, 8.35], [-2.872, -0.754, 8.35], [-5.744, -1.507, 8.35], [-8.616, -2.261, 8.35], [-7.833, -5.125, 8.35], [-10.704, -5.879, 8.35], [-13.576, -6.632, 8.35], [-16.448, -7.386, 8.35], [-6.527, 1.357, 8.35], [-9.399, 0.603, 8.35], [-12.271, -0.151, 8.35], [-11.488, -3.015, 8.35], [-14.36, -3.768, 8.35], [-17.232, -4.522, 8.35], [-20.104, -5.276, 8.35], [-11.227, 1.658, 7.0], [-14.099, 0.904, 7.0], [-16.971, 0.151, 7.0], [-16.187, -2.713, 7.0], [-19.059, -3.467, 7.0], [-21.931, -4.221, 7.0], [-12.01, 4.522, 7.0], [-3.916, -2.562, 7.0], [-6.788, -3.316, 7.0], [-9.66, -4.07, 7.0], [-19.842, -0.603, 7.0], [-11.749, -7.688, 7.0], [-14.621, -8.441, 7.0], [-4.7, 0.302, 7.0], [-7.572, -0.452, 7.0], [-10.443, -1.206, 7.0], [-13.315, -1.96, 7.0], [-12.532, -4.824, 7.0], [-15.404, -5.577, 7.0], [-18.276, -6.331, 7.0], [-8.355, 2.412, 7.0]]}, "structure_after_dft": {"cell_A": [[-10.966, 6.331, 0.0], [-12.793, -9.496, 0.0], [0.0, 0.0, 27.95]], "symbols": ["Sn", "S", "S", "Sn", "S", "S", "Sn", "S", "S", "Sn", "S", "S", "Sn", "S", "S", "Sn", "S", "S", "Sn", "S", "S", "Sn", "S", "S", "Sn", "S", "S", "Sn", "S", "S", "Sn", "S", "S", "Sn", "S", "S", "Sn", "S", "S", "Sn", "S", "S", "Sn", "S", "S", "Sn", "S", "S", "V", "V", "V", "V", "V", "V", "V", "V", "V", "V", "V", "V", "V", "V", "V", "V", "V", "V", "V", "V", "V", "V", "V", "V", "V", "V", "V", "V", "V", "V", "V", "V", "V", "V", "V", "V", "V", "V", "V", "V", "V", "V", "V", "V", "V", "V", "V", "V", "V", "V", "V", "V", "V", "V", "V", "V", "V", "V", "V", "V", "V", "V", "V", "V", "V", "V", "V", "V", "V", "V", "V", "V", "V", "V", "V", "V", "V", "V", "V", "V", "V", "V", "V", "V", "V", "V", "V", "V", "V", "V", "V", "V", "V", "V", "V", "V", "V", "V", "V", "V", "V", "V", "V", "V", "V", "V", "V", "V", "V", "V", "V", "V", "V", "V", "V", "V", "V", "V", "V", "V", "V", "V", "V", "V", "V", "V"], "positions_A": [[-32.723, -2.075, 18.935], [-32.775, -0.113, 20.66], [-32.06, -0.9, 15.476], [-27.271, -5.418, 18.905], [-27.294, -3.343, 20.434], [-24.898, -5.044, 15.472], [-29.09, -2.182, 19.003], [-29.104, -0.148, 20.582], [-25.598, -2.125, 15.447], [-30.965, 0.908, 19.155], [-30.938, 3.069, 20.548], [-29.238, 0.104, 15.477], [-23.545, -5.427, 19.073], [-23.623, -3.298, 20.522], [-21.82, -4.21, 15.484], [-25.434, -2.293, 19.013], [-25.442, -0.133, 20.399], [-22.709, -1.239, 15.462], [-27.351, 0.91, 19.031], [-27.294, 3.035, 20.474], [-26.243, 0.813, 15.465], [-21.794, -2.303, 19.006], [-21.806, -0.095, 20.318], [-19.678, -0.658, 15.452], [-23.663, 0.906, 18.847], [-23.625, 3.013, 20.3], [-20.76, 2.309, 15.462], [-25.514, 4.039, 18.916], [-25.462, 6.179, 20.327], [-24.149, 4.306, 15.45], [-18.174, -2.294, 18.989], [-18.162, -0.116, 20.359], [-16.31, -2.609, 15.471], [-19.959, 0.847, 18.788], [-19.981, 3.073, 20.057], [-17.635, 3.016, 15.457], [-21.885, 4.068, 18.639], [-21.793, 6.144, 20.162], [-19.952, 5.425, 16.419], [-16.336, 0.904, 18.87], [-16.295, 2.994, 20.356], [-14.277, 0.969, 15.454], [-18.021, 4.129, 18.772], [-18.168, 6.171, 20.333], [-15.765, 6.474, 15.444], [-12.704, 0.936, 18.831], [-12.672, 2.993, 20.384], [-11.243, 1.498, 15.491], [-7.845, -5.067, 14.434], [-10.662, -5.868, 14.388], [-13.559, -6.621, 14.415], [0.02, -0.028, 14.503], [-2.89, -0.779, 14.415], [-5.764, -1.545, 14.284], [-8.601, -2.18, 14.605], [-11.477, -3.012, 14.311], [-14.361, -3.727, 14.403], [-17.207, -4.497, 14.417], [-3.663, 2.106, 14.504], [-6.512, 1.328, 14.394], [-9.379, 0.397, 14.616], [-12.312, -0.172, 14.374], [-15.15, -0.905, 14.406], [-18.004, -1.65, 14.318], [-20.862, -2.401, 14.408], [-7.307, 4.191, 14.41], [-10.162, 3.378, 14.542], [-13.054, 2.662, 14.401], [-15.958, 1.96, 14.309], [-19.834, -0.601, 12.911], [-11.74, -7.685, 12.928], [-1.826, 1.047, 12.944], [-12.014, 4.504, 12.944], [-3.924, -2.572, 12.944], [-6.8, -3.319, 12.903], [-9.657, -4.061, 12.92], [-12.522, -4.817, 12.954], [-15.395, -5.569, 12.933], [-18.279, -6.328, 12.938], [-4.707, 0.289, 12.913], [-7.58, -0.466, 12.945], [-10.43, -1.218, 12.952], [-13.31, -1.961, 12.904], [-16.189, -2.706, 12.912], [-19.057, -3.467, 12.958], [-9.128, 5.263, 12.946], [-8.357, 2.385, 12.957], [-11.221, 1.64, 12.956], [-14.109, 0.905, 12.909], [-16.972, 0.158, 12.944], [-20.887, -2.412, 11.499], [-12.793, -9.496, 11.499], [-2.872, -0.754, 11.499], [-13.054, 2.713, 11.499], [-15.926, 1.96, 11.499], [-7.833, -5.125, 11.499], [-10.704, -5.879, 11.499], [-13.576, -6.632, 11.499], [-16.448, -7.386, 11.499], [-6.527, 1.357, 11.499], [-5.744, -1.507, 11.499], [-8.616, -2.261, 11.499], [-11.488, -3.015, 11.499], [-14.36, -3.768, 11.499], [-17.232, -4.522, 11.499], [-20.104, -5.276, 11.499], [-10.182, 3.467, 11.499], [-9.399, 0.603, 11.499], [-12.271, -0.151, 11.499], [-15.143, -0.904, 11.499], [-18.015, -1.658, 11.499], [-21.931, -4.221, 9.946], [-12.01, 4.522, 9.946], [-3.916, -2.562, 9.946], [-14.099, 0.904, 9.946], [-16.971, 0.151, 9.946], [-19.842, -0.603, 9.946], [-11.749, -7.688, 9.946], [-14.621, -8.441, 9.946], [-4.7, 0.302, 9.946], [-7.572, -0.452, 9.946], [-6.788, -3.316, 9.946], [-9.66, -4.07, 9.946], [-12.532, -4.824, 9.946], [-15.404, -5.577, 9.946], [-18.276, -6.331, 9.946], [-8.355, 2.412, 9.946], [-11.227, 1.658, 9.946], [-10.443, -1.206, 9.946], [-13.315, -1.96, 9.946], [-16.187, -2.713, 9.946], [-19.059, -3.467, 9.946], [-10.182, 3.467, 8.459], [-13.054, 2.713, 8.459], [-15.926, 1.96, 8.459], [-15.143, -0.904, 8.459], [-18.015, -1.658, 8.459], [-20.887, -2.412, 8.459], [-12.793, -9.496, 8.459], [-2.872, -0.754, 8.459], [-5.744, -1.507, 8.459], [-8.616, -2.261, 8.459], [-7.833, -5.125, 8.459], [-10.704, -5.879, 8.459], [-13.576, -6.632, 8.459], [-16.448, -7.386, 8.459], [-6.527, 1.357, 8.459], [-9.399, 0.603, 8.459], [-12.271, -0.151, 8.459], [-11.488, -3.015, 8.459], [-14.36, -3.768, 8.459], [-17.232, -4.522, 8.459], [-20.104, -5.276, 8.459], [-11.227, 1.658, 7.156], [-14.099, 0.904, 7.156], [-16.971, 0.151, 7.156], [-16.187, -2.713, 7.156], [-19.059, -3.467, 7.156], [-21.931, -4.221, 7.156], [-12.01, 4.522, 7.156], [-3.916, -2.562, 7.156], [-6.788, -3.316, 7.156], [-9.66, -4.07, 7.156], [-19.842, -0.603, 7.156], [-11.749, -7.688, 7.156], [-14.621, -8.441, 7.156], [-4.7, 0.302, 7.156], [-7.572, -0.452, 7.156], [-10.443, -1.206, 7.156], [-13.315, -1.96, 7.156], [-12.532, -4.824, 7.156], [-15.404, -5.577, 7.156], [-18.276, -6.331, 7.156], [-8.355, 2.412, 7.156]]}}, {"contact_thickness": "7 planes", "contact_strains": [0.0032, -0.0071], "area_A2": 185.13, "weight": 0.5, "values": {"electron_barrier_eV": 0.839, "hole_barrier_eV": 1.624, "work_function_of_slab_underside_eV": 3.877, "vacuum_level_change_on_adding_sheet_eV": 1.951, "rigid_work_of_separation_J_per_m2": 9.155, "spacing_between_outer_planes_A": 1.138}, "largest_force_eV_per_A": 0.04, "structure_from_learned_potential": {"cell_A": [[-10.966, 6.331, 0.0], [-12.793, -9.496, 0.0], [0.0, 0.0, 29.61]], "symbols": ["Sn", "S", "S", "Sn", "S", "S", "Sn", "S", "S", "Sn", "S", "S", "Sn", "S", "S", "Sn", "S", "S", "Sn", "S", "S", "Sn", "S", "S", "Sn", "S", "S", "Sn", "S", "S", "Sn", "S", "S", "Sn", "S", "S", "Sn", "S", "S", "Sn", "S", "S", "Sn", "S", "S", "Sn", "S", "S", "V", "V", "V", "V", "V", "V", "V", "V", "V", "V", "V", "V", "V", "V", "V", "V", "V", "V", "V", "V", "V", "V", "V", "V", "V", "V", "V", "V", "V", "V", "V", "V", "V", "V", "V", "V", "V", "V", "V", "V", "V", "V", "V", "V", "V", "V", "V", "V", "V", "V", "V", "V", "V", "V", "V", "V", "V", "V", "V", "V", "V", "V", "V", "V", "V", "V", "V", "V", "V", "V", "V", "V", "V", "V", "V", "V", "V", "V", "V", "V", "V", "V", "V", "V", "V", "V", "V", "V", "V", "V", "V", "V", "V", "V", "V", "V", "V", "V", "V", "V", "V", "V", "V", "V", "V", "V", "V", "V", "V", "V", "V", "V", "V", "V", "V", "V", "V", "V", "V", "V", "V", "V", "V", "V", "V", "V", "V", "V", "V", "V", "V", "V", "V", "V", "V", "V", "V", "V", "V", "V", "V", "V", "V", "V", "V", "V", "V"], "positions_A": [[-21.135, -3.128, 20.589], [-20.994, -0.814, 21.69], [-19.409, -2.04, 17.846], [-15.547, -6.155, 20.851], [-15.473, -3.904, 22.047], [-12.661, -4.749, 16.904], [-17.315, -3.088, 20.427], [-17.372, -0.829, 21.639], [-16.128, -2.815, 16.903], [-19.194, 0.351, 20.285], [-19.232, 2.276, 22.058], [-17.09, 0.239, 16.902], [-12.036, -6.225, 20.392], [-11.867, -3.956, 21.589], [-9.536, -4.061, 16.903], [-13.81, -2.959, 20.256], [-13.686, -0.832, 21.682], [-11.833, -1.597, 17.85], [-15.506, 0.448, 20.416], [-15.55, 2.242, 22.281], [-14.1, 0.796, 16.928], [-9.868, -2.878, 20.401], [-10.086, -0.866, 21.996], [-7.686, -0.478, 16.894], [-11.762, 0.455, 20.572], [-11.874, 2.265, 22.462], [-11.075, 1.607, 16.913], [-13.647, 3.453, 21.06], [-13.686, 5.509, 22.61], [-11.996, 4.522, 16.948], [-6.343, -2.88, 20.864], [-6.413, -0.855, 22.445], [-4.027, -2.601, 16.931], [-8.092, 0.294, 20.88], [-8.176, 2.323, 22.465], [-4.744, 0.335, 16.93], [-10.038, 3.402, 21.084], [-9.974, 5.558, 22.468], [-9.009, 5.183, 16.917], [-4.506, 0.207, 21.085], [-4.534, 2.393, 22.442], [-1.844, 1.185, 16.929], [-6.377, 3.278, 20.89], [-6.366, 5.577, 22.024], [-5.513, 3.289, 16.894], [-0.92, 0.161, 21.054], [-0.821, 2.424, 22.26], [1.143, 1.876, 16.926], [-7.852, -5.133, 15.784], [-10.715, -5.801, 15.89], [-13.545, -6.607, 15.858], [0.057, 0.025, 15.983], [-2.881, -0.74, 15.986], [-5.782, -1.501, 15.9], [-8.619, -2.269, 15.793], [-11.467, -2.915, 16.085], [-14.358, -3.737, 15.784], [-17.224, -4.502, 15.792], [-3.674, 2.155, 15.899], [-6.57, 1.39, 15.911], [-9.403, 0.575, 15.78], [-12.229, -0.266, 16.08], [-15.205, -0.923, 15.89], [-18.081, -1.712, 16.082], [-20.757, -2.377, 16.081], [-7.282, 4.249, 15.78], [-10.156, 3.462, 15.876], [-13.039, 2.665, 15.981], [-15.925, 1.934, 15.858], [-19.838, -0.609, 14.432], [-11.723, -7.677, 14.422], [-1.822, 1.062, 14.419], [-12.007, 4.523, 14.437], [-3.917, -2.566, 14.419], [-6.796, -3.322, 14.425], [-9.667, -4.065, 14.366], [-12.519, -4.802, 14.39], [-15.401, -5.562, 14.425], [-18.273, -6.334, 14.364], [-4.709, 0.311, 14.432], [-7.564, -0.45, 14.363], [-10.449, -1.216, 14.422], [-13.304, -1.955, 14.432], [-16.192, -2.706, 14.366], [-19.05, -3.452, 14.422], [-9.134, 5.288, 14.4], [-8.352, 2.413, 14.423], [-11.232, 1.652, 14.399], [-14.092, 0.881, 14.421], [-16.979, 0.134, 14.389], [-20.887, -2.412, 12.93], [-12.793, -9.496, 12.93], [-2.872, -0.754, 12.93], [-13.054, 2.713, 12.93], [-15.926, 1.96, 12.93], [-7.833, -5.125, 12.93], [-10.704, -5.879, 12.93], [-13.576, -6.632, 12.93], [-16.448, -7.386, 12.93], [-6.527, 1.357, 12.93], [-5.744, -1.507, 12.93], [-8.616, -2.261, 12.93], [-11.488, -3.015, 12.93], [-14.36, -3.768, 12.93], [-17.232, -4.522, 12.93], [-20.104, -5.276, 12.93], [-10.182, 3.467, 12.93], [-9.399, 0.603, 12.93], [-12.271, -0.151, 12.93], [-15.143, -0.904, 12.93], [-18.015, -1.658, 12.93], [-21.931, -4.221, 11.41], [-12.01, 4.522, 11.41], [-3.916, -2.562, 11.41], [-14.099, 0.904, 11.41], [-16.971, 0.151, 11.41], [-19.842, -0.603, 11.41], [-11.749, -7.688, 11.41], [-14.621, -8.441, 11.41], [-4.7, 0.302, 11.41], [-7.572, -0.452, 11.41], [-6.788, -3.316, 11.41], [-9.66, -4.07, 11.41], [-12.532, -4.824, 11.41], [-15.404, -5.577, 11.41], [-18.276, -6.331, 11.41], [-8.355, 2.412, 11.41], [-11.227, 1.658, 11.41], [-10.443, -1.206, 11.41], [-13.315, -1.96, 11.41], [-16.187, -2.713, 11.41], [-19.059, -3.467, 11.41], [-10.182, 3.467, 9.865], [-13.054, 2.713, 9.865], [-15.926, 1.96, 9.865], [-15.143, -0.904, 9.865], [-18.015, -1.658, 9.865], [-20.887, -2.412, 9.865], [-12.793, -9.496, 9.865], [-2.872, -0.754, 9.865], [-5.744, -1.507, 9.865], [-8.616, -2.261, 9.865], [-7.833, -5.125, 9.865], [-10.704, -5.879, 9.865], [-13.576, -6.632, 9.865], [-16.448, -7.386, 9.865], [-6.527, 1.357, 9.865], [-9.399, 0.603, 9.865], [-12.271, -0.151, 9.865], [-11.488, -3.015, 9.865], [-14.36, -3.768, 9.865], [-17.232, -4.522, 9.865], [-20.104, -5.276, 9.865], [-11.227, 1.658, 8.351], [-14.099, 0.904, 8.351], [-16.971, 0.151, 8.351], [-16.187, -2.713, 8.351], [-19.059, -3.467, 8.351], [-21.931, -4.221, 8.351], [-12.01, 4.522, 8.351], [-3.916, -2.562, 8.351], [-6.788, -3.316, 8.351], [-9.66, -4.07, 8.351], [-19.842, -0.603, 8.351], [-11.749, -7.688, 8.351], [-14.621, -8.441, 8.351], [-4.7, 0.302, 8.351], [-7.572, -0.452, 8.351], [-10.443, -1.206, 8.351], [-13.315, -1.96, 8.351], [-12.532, -4.824, 8.351], [-15.404, -5.577, 8.351], [-18.276, -6.331, 8.351], [-8.355, 2.412, 8.351], [-12.271, -0.151, 7.0], [-15.143, -0.904, 7.0], [-18.015, -1.658, 7.0], [-17.232, -4.522, 7.0], [-7.31, 4.221, 7.0], [-10.182, 3.467, 7.0], [-13.054, 2.713, 7.0], [-15.926, 1.96, 7.0], [-7.833, -5.125, 7.0], [-10.704, -5.879, 7.0], [-20.887, -2.412, 7.0], [-10.966, 6.331, 7.0], [-2.872, -0.754, 7.0], [-5.744, -1.507, 7.0], [-8.616, -2.261, 7.0], [-11.488, -3.015, 7.0], [-14.36, -3.768, 7.0], [-13.576, -6.632, 7.0], [-3.655, 2.11, 7.0], [-6.527, 1.357, 7.0], [-9.399, 0.603, 7.0]]}, "structure_after_dft": {"cell_A": [[-10.966, 6.331, 0.0], [-12.793, -9.496, 0.0], [0.0, 0.0, 29.61]], "symbols": ["Sn", "S", "S", "Sn", "S", "S", "Sn", "S", "S", "Sn", "S", "S", "Sn", "S", "S", "Sn", "S", "S", "Sn", "S", "S", "Sn", "S", "S", "Sn", "S", "S", "Sn", "S", "S", "Sn", "S", "S", "Sn", "S", "S", "Sn", "S", "S", "Sn", "S", "S", "Sn", "S", "S", "Sn", "S", "S", "V", "V", "V", "V", "V", "V", "V", "V", "V", "V", "V", "V", "V", "V", "V", "V", "V", "V", "V", "V", "V", "V", "V", "V", "V", "V", "V", "V", "V", "V", "V", "V", "V", "V", "V", "V", "V", "V", "V", "V", "V", "V", "V", "V", "V", "V", "V", "V", "V", "V", "V", "V", "V", "V", "V", "V", "V", "V", "V", "V", "V", "V", "V", "V", "V", "V", "V", "V", "V", "V", "V", "V", "V", "V", "V", "V", "V", "V", "V", "V", "V", "V", "V", "V", "V", "V", "V", "V", "V", "V", "V", "V", "V", "V", "V", "V", "V", "V", "V", "V", "V", "V", "V", "V", "V", "V", "V", "V", "V", "V", "V", "V", "V", "V", "V", "V", "V", "V", "V", "V", "V", "V", "V", "V", "V", "V", "V", "V", "V", "V", "V", "V", "V", "V", "V", "V", "V", "V", "V", "V", "V", "V", "V", "V", "V", "V", "V"], "positions_A": [[-21.14, -3.069, 20.465], [-20.982, -0.793, 21.653], [-19.395, -2.029, 17.936], [-15.53, -6.113, 20.438], [-15.483, -3.987, 21.859], [-12.688, -4.726, 16.924], [-17.337, -3.089, 20.286], [-17.381, -0.849, 21.539], [-16.151, -2.834, 16.926], [-19.21, 0.328, 20.173], [-19.156, 2.319, 21.859], [-17.131, 0.238, 16.923], [-11.923, -6.159, 20.233], [-11.854, -3.937, 21.522], [-9.536, -4.041, 16.924], [-13.792, -2.942, 20.164], [-13.702, -0.849, 21.648], [-11.846, -1.63, 17.938], [-15.498, 0.321, 20.239], [-15.544, 2.299, 21.906], [-14.091, 0.737, 16.938], [-9.888, -2.856, 20.276], [-10.066, -0.835, 21.859], [-7.698, -0.503, 16.908], [-11.813, 0.426, 20.457], [-11.902, 2.35, 22.212], [-11.038, 1.553, 16.942], [-13.621, 3.418, 20.632], [-13.713, 5.525, 22.108], [-11.974, 4.503, 16.954], [-6.368, -2.91, 20.442], [-6.388, -0.837, 21.97], [-4.027, -2.626, 16.934], [-8.188, 0.322, 20.545], [-8.191, 2.337, 22.148], [-4.742, 0.327, 16.936], [-10.07, 3.423, 20.775], [-10.061, 5.543, 22.218], [-8.952, 5.168, 16.943], [-4.516, 0.216, 20.564], [-4.538, 2.364, 21.97], [-1.827, 1.184, 16.935], [-6.444, 3.346, 20.548], [-6.381, 5.548, 21.868], [-5.5, 3.302, 16.908], [-0.875, 0.167, 20.634], [-0.868, 2.396, 21.9], [1.192, 1.888, 16.937], [-7.864, -5.132, 15.783], [-10.714, -5.776, 15.889], [-13.529, -6.608, 15.871], [0.11, 0.02, 16.007], [-2.857, -0.76, 15.99], [-5.776, -1.505, 15.908], [-8.614, -2.277, 15.77], [-11.49, -2.883, 16.113], [-14.369, -3.734, 15.784], [-17.215, -4.514, 15.771], [-3.671, 2.14, 15.909], [-6.581, 1.389, 15.938], [-9.38, 0.564, 15.765], [-12.206, -0.35, 16.127], [-15.235, -0.947, 15.89], [-18.128, -1.721, 16.113], [-20.682, -2.367, 16.126], [-7.265, 4.227, 15.766], [-10.123, 3.434, 15.902], [-13.015, 2.609, 16.007], [-15.921, 1.907, 15.87], [-19.843, -0.605, 14.433], [-11.723, -7.685, 14.427], [-1.816, 1.062, 14.422], [-11.996, 4.514, 14.436], [-3.916, -2.576, 14.421], [-6.796, -3.325, 14.418], [-9.669, -4.064, 14.381], [-12.532, -4.811, 14.396], [-15.401, -5.566, 14.418], [-18.27, -6.332, 14.383], [-4.698, 0.301, 14.431], [-7.567, -0.456, 14.383], [-10.446, -1.22, 14.412], [-13.314, -1.958, 14.434], [-16.197, -2.708, 14.382], [-19.048, -3.458, 14.413], [-9.125, 5.281, 14.414], [-8.351, 2.41, 14.428], [-11.225, 1.644, 14.413], [-14.087, 0.88, 14.428], [-16.981, 0.144, 14.396], [-20.887, -2.412, 12.956], [-12.793, -9.496, 12.956], [-2.872, -0.754, 12.956], [-13.054, 2.713, 12.956], [-15.926, 1.96, 12.956], [-7.833, -5.125, 12.956], [-10.704, -5.879, 12.956], [-13.576, -6.632, 12.956], [-16.448, -7.386, 12.956], [-6.527, 1.357, 12.956], [-5.744, -1.507, 12.956], [-8.616, -2.261, 12.956], [-11.488, -3.015, 12.956], [-14.36, -3.768, 12.956], [-17.232, -4.522, 12.956], [-20.104, -5.276, 12.956], [-10.182, 3.467, 12.956], [-9.399, 0.603, 12.956], [-12.271, -0.151, 12.956], [-15.143, -0.904, 12.956], [-18.015, -1.658, 12.956], [-21.931, -4.221, 11.454], [-12.01, 4.522, 11.454], [-3.916, -2.562, 11.454], [-14.099, 0.904, 11.454], [-16.971, 0.151, 11.454], [-19.842, -0.603, 11.454], [-11.749, -7.688, 11.454], [-14.621, -8.441, 11.454], [-4.7, 0.302, 11.454], [-7.572, -0.452, 11.454], [-6.788, -3.316, 11.454], [-9.66, -4.07, 11.454], [-12.532, -4.824, 11.454], [-15.404, -5.577, 11.454], [-18.276, -6.331, 11.454], [-8.355, 2.412, 11.454], [-11.227, 1.658, 11.454], [-10.443, -1.206, 11.454], [-13.315, -1.96, 11.454], [-16.187, -2.713, 11.454], [-19.059, -3.467, 11.454], [-10.182, 3.467, 9.928], [-13.054, 2.713, 9.928], [-15.926, 1.96, 9.928], [-15.143, -0.904, 9.928], [-18.015, -1.658, 9.928], [-20.887, -2.412, 9.928], [-12.793, -9.496, 9.928], [-2.872, -0.754, 9.928], [-5.744, -1.507, 9.928], [-8.616, -2.261, 9.928], [-7.833, -5.125, 9.928], [-10.704, -5.879, 9.928], [-13.576, -6.632, 9.928], [-16.448, -7.386, 9.928], [-6.527, 1.357, 9.928], [-9.399, 0.603, 9.928], [-12.271, -0.151, 9.928], [-11.488, -3.015, 9.928], [-14.36, -3.768, 9.928], [-17.232, -4.522, 9.928], [-20.104, -5.276, 9.928], [-11.227, 1.658, 8.44], [-14.099, 0.904, 8.44], [-16.971, 0.151, 8.44], [-16.187, -2.713, 8.44], [-19.059, -3.467, 8.44], [-21.931, -4.221, 8.44], [-12.01, 4.522, 8.44], [-3.916, -2.562, 8.44], [-6.788, -3.316, 8.44], [-9.66, -4.07, 8.44], [-19.842, -0.603, 8.44], [-11.749, -7.688, 8.44], [-14.621, -8.441, 8.44], [-4.7, 0.302, 8.44], [-7.572, -0.452, 8.44], [-10.443, -1.206, 8.44], [-13.315, -1.96, 8.44], [-12.532, -4.824, 8.44], [-15.404, -5.577, 8.44], [-18.276, -6.331, 8.44], [-8.355, 2.412, 8.44], [-12.271, -0.151, 7.133], [-15.143, -0.904, 7.133], [-18.015, -1.658, 7.133], [-17.232, -4.522, 7.133], [-7.31, 4.221, 7.133], [-10.182, 3.467, 7.133], [-13.054, 2.713, 7.133], [-15.926, 1.96, 7.133], [-7.833, -5.125, 7.133], [-10.704, -5.879, 7.133], [-20.887, -2.412, 7.133], [-10.966, 6.331, 7.133], [-2.872, -0.754, 7.133], [-5.744, -1.507, 7.133], [-8.616, -2.261, 7.133], [-11.488, -3.015, 7.133], [-14.36, -3.768, 7.133], [-13.576, -6.632, 7.133], [-3.655, 2.11, 7.133], [-6.527, 1.357, 7.133], [-9.399, 0.603, 7.133]]}}], "notes_on_the_results": {"notes": ["in the first cell, the atoms of the sheet's lowest plane lie from 1.02 to 2.00 Å over the contact's top plane, and the barriers are means over places that differ by up to 0.10 eV", "in the second cell, the atoms of the sheet's lowest plane lie from 0.99 to 2.02 Å over the contact's top plane, and the barriers are means over places that differ by up to 0.12 eV", "a bond in the sheet has changed by over 10%, so the barriers only say where the free sheet's edges would lie"]}, "run_times": ["starting structure from the learned potential PET-MAD, 2 runs (174 to 195 atoms): 222 to 236 s each on 16 vCPUs (AMD EPYC).", "r²SCAN+rVV10 relaxation in our DFT code, 2 runs (174 to 195 atoms): 1,403 to 2,187 s each on 60 vCPUs (AMD EPYC).", "r²SCAN+rVV10 single point in our DFT code, 2 runs (174 to 195 atoms): 306 to 1,058 s each on 60 vCPUs (AMD EPYC, Intel Xeon).", "r²SCAN+rVV10 single points on the whole and its two parts in our DFT code, 2 runs (174 to 195 atoms): 485 to 860 s each on 60 vCPUs (AMD EPYC)."]}